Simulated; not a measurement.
{"formula": "Ru2SbTe3", "space_group": "Pm", "property": "Mössbauer parameters", "of": {"nucleus": "99Ru"}, "method": {"name": "r²SCAN", "program": "dft", "known_error": "In our tests its isomer shifts missed 11 measured ones by 0.06 mm/s on average, of a range of 1.9."}, "notes": ["The parameters are for atoms at rest. Velocities are for the γ ray of 89.4 keV. The coupling is eQVzz, for the excited level's tabulated quadrupole moment Q of +231 mb (Stone, IAEA, INDC(NDS)-0833, 2021). A site's number counts its element's sites in the structure's order.", "The isomer shift is against Ru metal, from the density at the nucleus by a straight line that is fitted to the measured shifts of 11 sites. Four of those are complex ions, which we calculated in salts of our own choice. We haven't compared this nucleus's calculated couplings with measured ones.", "Spin–orbit coupling is left out, which can move the gradients at and beside Sb and Te. In our tests it moved some heavy elements' by next to nothing, and Bi's in Bi₂Se₃ by over half."], "values": {"sites": {"Ru1": {"isomer_shift_mm_per_s": -0.53, "quadrupole_coupling_mm_per_s": -0.17, "Vzz_1e21_V_per_m2": -2.13, "asymmetry": 0.44, "Vzz_axis": "along c"}, "Ru2": {"isomer_shift_mm_per_s": -0.53, "quadrupole_coupling_mm_per_s": 0.32, "Vzz_1e21_V_per_m2": 4.09, "asymmetry": 0.64, "Vzz_axis": "along b"}}, "mean_isomer_shift_mm_per_s": -0.53}, "structure": {"cell": {"a": 5.463, "b": 3.883, "c": 6.484, "beta": 90.48}, "sites": [["Ru", "1a", 0, 0, 0], ["Ru", "1b", 0.4953, 0.5, 0.503], ["Sb", "1a", 0.7837, 0, 0.3589], ["Te", "1a", 0.2031, 0, 0.6325], ["Te", "1b", 0.2832, 0.5, 0.1387], ["Te", "1b", 0.7119, 0.5, 0.8642]], "relaxed_in": "r²SCAN", "starting_structure": "a calculated one from the Open Quantum Materials Database"}, "ground_state": {"method": "r²SCAN", "program": "dft", "energy_above_hull_meV_per_atom": 49, "magnetic_order": "none"}, "notes_on_the_results": {"notes": ["At Ru1, a coarser mesh of k-points changes the quadrupole coupling by 0.01 mm/s.", "By Löwdin's projections, Ru1's d orbitals hold 7.59 electrons, and dxy + dx²−y² − (dxz + dyz)/2 − dz² is −0.02, with z along the axis of Vzz; Ru2's d orbitals hold 7.61 electrons, and dxy + dx²−y² − (dxz + dyz)/2 − dz² is −0.06, with z along the axis of Vzz. These counts move charge from anions to cations, so they compare only between sites with like neighbours, and to about 0.03 electron. A positive imbalance makes Vzz more positive, but uneven p orbitals, which aren't counted, often outweigh it."]}, "run_times": {"this_property": ["r²SCAN single point with electric field gradients, 2 runs (6 atoms): 23 s (1,280 k-points) and 49 s (2,912 k-points) on 16 vCPUs (AMD EPYC).", "r²SCAN single point (6 atoms, 648 k-points): 67 s on 4 vCPUs (AMD EPYC).", "Together these used 24 vCPU-minutes."]}}